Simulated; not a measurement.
{"formula": "Na4InNp3N8", "space_group": "C2/m", "property": "magnetic ground state among collinear orders", "method": {"name": "r²SCAN", "program": "dft", "known_error": "On compounds of Ce, Yb and the actinides in our tests, it told rightly whether a magnet has a net moment or is an antiferromagnet in 29 of 41, and gave moments to 30 of 43 that have no magnetic order."}, "notes": ["The moments are spins alone, and a site's is that within a sphere whose radius is about 0.4 of its atom's shortest bond.", "A label such as Np2 counts that element's sites, in the structure's order.", "The values with spin–orbit coupling rest on a further run, with no atom moved and the spins started along c. All the others leave it out. A small change in an actinide's spin doesn't show that the coupling matters little.", "The polarisation is averaged over about 0.1 eV.", "One of its competing phases is an azide, and r²SCAN makes azides too stable beside N₂. So an azide can seem stable though the real one would release energy by giving off N₂.", "A partly filled 5f shell has several states in r²SCAN, and a calculation can end in one that is up to 0.1 eV per atom above the lowest, with another gap and another ranking of the magnetic orders. In our tests, r²SCAN's volumes for metals with moments on uranium, plutonium or americium ran from 6% too small to 15% too large. An order of the 5f electrons can distort a crystal far more here than it really does: in our tests it strained a cubic one by 3.5%.", "The moments on neptunium are the spins alone, without the orbital moment, which opposes the spin and is usually as large or larger. The real moments on neptunium, and their order, may be quite different, and in many such metals they vanish.", "r²SCAN can give a metal moments that are too large, or that the real one lacks, and can choose the wrong order."], "caution": "Some of these results are doubtful; see the notes after them.", "values": {"magnetic_order": "ferrimagnetic", "kind_of_order_is_decided_in_this_method": null, "net_moment_μB_per_formula_unit": 2.0, "magnetisation_T": 0.1, "site_moments_μB": {"Np2": 1.47, "Np1": -1.0, "N1": -0.12, "N3": -0.05}, "spin_polarisation_at_fermi_level_percent": 100, "whole_band_gap_of_the_insulating_spin_eV": 1.48, "with_spin_orbit": {"sizes_of_spin_moments_μB": {"Np": {"from": 0.9, "to": 1.3}}, "net_spin_moment_μB_per_formula_unit": 1.79}, "without_it_on_the_same_k_points": {"sizes_of_spin_moments_μB": {"Np": {"from": 1.01, "to": 1.47}}, "net_spin_moment_μB_per_formula_unit": 2.0}, "list_of_orders_from_another_structure_or_filling": [{"order": "spins opposed in 2/3 of the Np–Np pairs at 3.41 Å, 2/3 at 5.90 Å and 1/3 at 5.97 Å", "energy_meV_per_magnetic_atom": -8.1}, {"order": "the ground state's order (spins opposed in 2/3 of the Np–Np pairs at 3.41 Å, 2/3 at 5.90 Å and 2/3 at 5.97 Å)", "energy_meV_per_magnetic_atom": -8.1}, {"order": "spins opposed in 1/3 of the Np–Np pairs at 3.41 Å, 2/3 at 5.90 Å and 1/3 at 5.97 Å", "energy_meV_per_magnetic_atom": -7.3}, {"order": "parallel spins", "energy_meV_per_magnetic_atom": 0}]}, "structure": {"cell": {"a": 11.48, "b": 7.048, "c": 6.982, "beta": 126.15}, "sites": [["Na", "2a", 0, 0, 0], ["Na", "2b", 0, 0.5, 0], ["Na", "4e", 0.25, 0.25, 0], ["In", "2c", 0, 0, 0.5], ["Np", "2d", 0, 0.5, 0.5], ["Np", "4f", 0.25, 0.25, 0.5], ["N", "4i", 0.2357, 0, 0.6905], ["N", "4i", 0.2844, 0, 0.309], ["N", "8j", 0.0294, 0.2681, 0.3054]], "relaxed_in": "r²SCAN", "starting_structure": "a calculated one from the Alexandria database"}, "ground_state": {"method": "r²SCAN", "program": "dft", "energy_above_hull_meV_per_atom": 50}, "notes_on_the_results": {"notes": ["By their coarse meshes of k-points, the list's energies can be several meV off.", "The runs in the list of orders had another structure, spin state or filling of the orbitals than the ground state, so their energies don't measure the coupling of its spins.", "The crystal's relaxation began in space group R-3m with 16 atoms in the primitive cell, and didn't keep that symmetry.", "Spins are opposed in all of the Np1–Np2 pairs at 3.37 Å and in none of the Np2–Np2 pairs at 3.52 Å.", "This is the lowest state found from eight collinear starts. The list's distances and energies, per Np, are from rougher runs with fewer k-points, on the structure to which parallel spins first relaxed. With the two compared states relaxed and with the full k-points, this state lies 8.5 meV per Np below parallel spins. The list leaves out further states, from +0.6 up.", "Parallel spins gain 34 meV per Np by a distortion that changes the crystal's symmetry, to which an opposed order led, and the comparison allows for that. Much of that gain may come from another filling of the f orbitals, and not from the atoms' moves.", "It is a half-metal, with its gap in the minority spin. DFT can miss strong correlation in the 5f bands of neptunium, so the real states at the Fermi level may be quite different.", "The ground state's bands, in r²SCAN, touch or overlap only slightly, and that functional can close a real gap."]}}